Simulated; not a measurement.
{"formula": "Ba2YCu3O7", "space_group": "Pmmm", "property": "the thermal expansion, the Grüneisen parameter, and the volume and bulk modulus when warm", "method": {"name": "quasi-harmonic phonons, starting from the crystal as relaxed in r²SCAN+U (U = 3 eV on Cu)", "program": "The DFT code; the learned potential PET-OMat", "settings": {"functional": "r2SCAN+U", "axes": false}, "run_in": "r²SCAN+U", "in_general": "Phonons at a few wavevectors are calculated with the crystal pulled and pushed, after relaxing it in the chosen functional. Grüneisen's relation gives the expansion, at the volume of 0 K. Further anharmonicity and magnetic disorder are left out. For 50 simple crystals at 300 K, PBEsol and r²SCAN were typically 5–10% off measurement, and one time in ten a quarter off (Adachi, 2009; Corruccini and Gniewek, 1961; others). The DFT code gives the forces and stresses. Our own scripts take the compliance and the phonons by finite differences, and sum over the modes. Learned potentials, on structures that they relaxed, usually guide the choice of wavevectors and swelling.", "caveats": ["Those differ slightly, which adds to the error of any difference between the runs, and can by itself fail a check."]}, "values": {"mean_linear_thermal_expansion_at_300_K_by_r²SCAN+U_in_10⁻⁶/K": null, "mean_linear_thermal_expansion_from_300_to_1000_K_by_r²SCAN+U_in_10⁻⁶/K": null, "mean_Grüneisen_parameter_at_300_K_by_r²SCAN+U": null, "thermal_pressure_coefficient_at_300_K_by_r²SCAN+U_in_MPa/K": null, "Reuss_bulk_modulus_at_300_K_by_r²SCAN+U_in_GPa": null, "heat_capacity_at_constant_pressure_at_300_K_by_r²SCAN+U_in_J/(K·mol_of_atoms)": null, "volume_at_300_K_with_vibrations_by_r²SCAN+U_in_Å³_per_atom": null, "mean_linear_thermal_expansion_at_300_K_in_the_full_quasi-harmonic_approximation_by_r²SCAN+U_in_10⁻⁶/K": null, "share_of_the_positive_part_of_the_expansion_at_300_K_that_modes_with_a_negative_Grüneisen_parameter_cancel_by_r²SCAN+U_in_%": null}, "structure": {"cell": {"a": 3.834, "b": 3.877, "c": 11.663}, "sites": [["Ba", "2q", 0, 0, 0.3157], ["Y", "1a", 0, 0, 0], ["Cu", "1h", 0.5, 0.5, 0.5], ["Cu", "2t", 0.5, 0.5, 0.144], ["O", "1d", 0.5, 0, 0.5], ["O", "2r", 0, 0.5, 0.1219], ["O", "2s", 0.5, 0, 0.1219], ["O", "2t", 0.5, 0.5, 0.3421]], "relaxed_in": "r²SCAN+U (U = 3 eV on Cu)", "starting_structure": "a measured one from the Crystallography Open Database"}, "notes_on_the_results": {"notes": ["Thermal expansion, quasi-harmonic to first order, in the DFT code with r²SCAN+U. The expansion isn't settled, since near the volume that zero-point motion gives the crystal there is an imaginary mode of 52i cm⁻¹ at q = (1/2, 1/2, 1/2), which has 93% of its kinetic energy on O. The energy's lowest curvature along any of the modes is −0.168 eV/Å², which here the atoms' finite shifts or the k-points could feign, so whether the crystal is unstable isn't known. Here q is in the reciprocal axes of the conventional cell."]}, "run_times": {"this_calculation": ["The learned potential PET-OMat, relaxation, and quasi-harmonic phonons in supercells (13-atom unit cell): 1.7 min on 4 vCPUs (AMD EPYC).", "r²SCAN+U single point, 47 runs (spin-polarised): from 28 s (26 atoms, 135 k-points) to 22 min (26 atoms, 100 k-points) on 16 vCPUs, summing to 2.1 h.", "r²SCAN+U single point (26 atoms, 100 k-points, spin-polarised): 7.9 min on 32 vCPUs (AMD EPYC).", "Together these used 38 vCPU-hours."]}}